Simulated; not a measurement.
{"formula": "Na3Tm2InSe6", "space_group": "C2/m", "property": "point defect", "of": {"defect": "In on Tm's site"}, "method": {"name": "DD-RSH-CAM supercell at one k-point, with the atoms held where r²SCAN+rVV10 left them after a search in PBEsol, and corrected for its size", "program": "VASP 6.6.1, with our DFT code for the band gap and the permittivities, and pydefect 0.10.1 for the correction"}, "notes": ["Charges from +2 to −2 were calculated, in a supercell of 48 atoms whose images lie 10.8 Å apart. There, at one mean-value k-point, away from Γ, VASP relaxed 16 defect structures with PBEsol, and then, with r²SCAN+rVV10, the best at each charge that the defect held. A relaxation stops, often at its first step in the second functional, once it is predicted to gain under 4 meV more in the first or 8 meV in the second, and that gain is counted. One that runs out of steps may have up to 50 meV left. The size correction (after Kumagai and Oba) uses a static permittivity of 9.2 to 16.6 by axis.", "VASP then ran DD-RSH-CAM on two of the defect's structures and on the perfect cell, with the atoms held. Those are the states that were stable in r²SCAN or might become so, and the hybrid hasn't tested any other charge. The valence-band top is the perfect cell's highest level, moved by r²SCAN's step from its k-point to the true top, and the gap of 2.7 eV is DD-RSH-CAM's by our DFT code. The 4f electrons of Tm are held in the core, so any band edge, level or trapping that they would bring is left out. DD-RSH-CAM's share of exact exchange falls from 100% at short range to 17% at long range, which is the inverse of the crystal's electronic permittivity, and is half way between at 0.4 Å.", "An electron that might trap itself beside it wasn't sought. This In has no valence electron left to give once the defect's charge is 0, so at +2 the further holes are on the host's atoms. Only the nearest neighbours are listed, so longer bonds may be left out.", "The remaining notes are on the crystal's structure and ground state.", "Tm is calculated as trivalent, with its 4f electrons held in the core, so their moment and levels are left out. Its PAW file is pslibrary's, regenerated with an added f projector that was set by agreement with VASP.", "Tm's empty 4f level may really lie below the conduction band, and narrow the gap.", "The gap in r²SCAN+rVV10 is typically 20 to 30% too narrow, by our tests."], "caution": "Some of these results are doubtful; see the notes after them.", "structure": {"cell": {"a": 6.973, "b": 12.076, "c": 7.272, "beta": 108.61}, "sites": [["Na", "2a", 0, 0, 0], ["Na", "4g", 0, 0.3342, 0], ["Tm", "4h", 0, 0.1667, 0.5], ["In", "2d", 0, 0.5, 0.5], ["Se", "4i", 0.247, 0, 0.7281], ["Se", "8j", 0.2409, 0.3353, 0.7289]], "relaxed_in": "r²SCAN+rVV10", "starting_structure": "a calculated one from the Alexandria database"}, "values": {"host_band_gap_eV": 2.67, "stable_charges": null, "transition_levels": [{"charges": "+2/0", "above_valence_band_eV": null, "below_conduction_band_eV": null}]}, "ground_state": {"method": "r²SCAN+rVV10", "program": "our DFT code", "energy_above_hull_meV_per_atom": 19, "magnetic_order_without_4f_moments": "none"}, "notes_on_the_results": {"notes": ["As the Fermi level rises through the gap, the defect's charge seems to go from +2 to 0. (+2/0) isn't settled: at a charge of +1, its electron might trap itself in so polar a crystal, and no distortion that would trap it was calculated. Whatever that state's energy, the charges +2 and 0 cross 0.21 eV above the valence-band top and 2.47 eV below the conduction-band bottom. The charge of 0 may not be stable at all, since the state at a charge of +1 may lie lower. No negative state was found to be stable in the gap.", "Counting from the valence-band top, the study from r²SCAN+rVV10's energies, in HSE06's gap of 2.2 eV, has no level in the gap.", "At a charge of 0, it has 6 Se at 2.79 Å, where Tm had 6 Se at 2.82 Å. At a charge of +2, it has 6 Se at 2.59 to 2.88 Å, where Tm had 6 Se at 2.82 Å, and lies 0.6 Å off the site, and 2 Se atoms have moved 0.7 Å towards the defect's site, and two Se have formed a bond of 2.49 Å."], "on_the_method": {"known_error": "This sort of defect wasn't checked systematically, but donors' levels deeper than 0.1 eV were 0.4 eV from measured ones on average, and anion vacancies' 0.2 eV."}}, "run_times": {"this_property": ["Our DFT code, r²SCAN DFPT permittivity and Born charges with their ground state (12 atoms, 60 k-points, 320-point k-mesh for the field's response in a reduced basis): 8.7 min on 16 vCPUs (Intel Xeon).", "Our DFT code, RPA@r²SCAN dielectric matrix at one q-point with its ground state (12 atoms, 3 k-points, 1,210 empty bands, 150 eV screening cutoff): 30 s on 16 vCPUs (Intel Xeon).", "Our DFT code, DD-RSH-CAM single point (12 atoms, 36 k-points): 1.8 min on 16 vCPUs (Intel Xeon).", "Our DFT code, DD-RSH-CAM's screened stand-in single point with band energies (12 atoms, 36 k-points, bands at 2 k-points): 5.4 min on 16 vCPUs (Intel Xeon).", "Our DFT code, r²SCAN single point, 2 runs (12 atoms): 21 s (32 k-points) and 47 s (135 k-points) on 4 vCPUs (Intel Xeon).", "Our DFT code, r²SCAN single point with band energies (12 atoms, 32 k-points, bands at 84 k-points): 12 s on 16 vCPUs (AMD EPYC).", "Our DFT code, r²SCAN single point with band energies, 3 runs (12 atoms): from 13 s (32 k-points, bands at 11 k-points) to 25 s (84 k-points, bands at 4 k-points) on 4 vCPUs (Intel Xeon), summing to 57 s.", "Our DFT code, HSE06 single point with band energies (12 atoms, 36 k-points, bands at 2 k-points): 97 s on 16 vCPUs (AMD EPYC).", "Our DFT code, r²SCAN DFPT Γ-point phonons, permittivity and Born charges with their ground state (12 atoms, 60 k-points, 320-point k-mesh for the field's response in a reduced basis): 15 min on 16 vCPUs (Intel Xeon).", "pydefect, finite-size charge corrections, 19 runs: 1 to 3 s each on 4 vCPUs (AMD EPYC), summing to 34 s.", "Its runs, timed or not, include those on the perfect crystal, and the semilocal search for the defect's structures."]}}